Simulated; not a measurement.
{"series": "On fluorinated α-Al₂O₃(0001), with 15.3 F per nm², AlCl(CH₃)₂ hands one CH₃ after another to one Al atom", "what_changes": "the number that the atom has already", "about": "These values are gathered from the members' own records, and the series may have further members that aren't given here. A pair of members is compared in the methods that have both. The methods disagree on it if two put it in opposite orders, each by more than any stated margin, and it's otherwise too close to tell if one is within that margin. Signs are counted likewise. A percentage is null where the mean size is within the margin. Agreement between methods doesn't show that they're right.", "quantities": [{"quantity": "the adsorption energy, in eV", "methods_and_checks": ["A model of a step in thermal atomic layer etching. Materials and reagents are varied systematically, so this pair needn't be a known or workable etch. A star marks what is bound to the surface. Each gas is the one written molecule, though some would condense or form dimers, as those of Al and Ga do strongly. Plane-wave PAW DFT on slabs in the DFT code, with no zero-point terms. A learned potential proposed the structures, r²SCAN+rVV10 converged them, and any other method is a single point on those. This sort missed our check against the temperatures at which chlorosilanes begin to exchange Cl for F on fluoride powders, which tests only an order. Over 14 cases, the path's highest point over the free reagent in r²SCAN+rVV10 put 16 of 22 like pairs (73%) in the measured order, where the mark was 75% and chance gives 50%. No other reagent or sort of surface was tested. Si(CH₃)₄, which doesn't react, lay above SiCl₄ on 5 of the 5 fluorides that have both values, where the mark was 5 of 6. No single step's measured barrier was found. RPBE has no dispersion term, so can put a state that dispersion binds, as it does a large adsorbed molecule, far too high. The methods' agreement is therefore also counted without it. A search with twice the effort and another seed led DFT to a highest saddle or a product over 0.1 eV lower in 8 of 28 repeated cases (by up to 1.19 eV), and to another sort of outcome in 3. On bare oxides alone, it found a lower one in 4 of 7. "], "members": [{"member": "0", "note": "F* + AlCl(CH₃)₂ → CH₃* + AlFCl(CH₃). Its own record lists a doubt.", "r²SCAN+rVV10": -0.4, "HSE06-D3(BJ)": -0.5, "rev-vdW-DF2": -0.34, "RPBE": 0.21, "ωB97M-V": -0.42}, {"member": "1", "note": "F* + AlCl(CH₃)₂ → CH₃* + AlFCl(CH₃). Its own record lists a doubt.", "r²SCAN+rVV10": -0.46, "HSE06-D3(BJ)": -0.56, "rev-vdW-DF2": -0.39, "RPBE": 0.23, "ωB97M-V": -0.49}, {"member": "2", "note": "F* + AlCl(CH₃)₂ → CH₃* + AlFCl(CH₃). The forms with several ligands are from one search alone. Its own record lists a doubt.", "r²SCAN+rVV10": -0.46, "HSE06-D3(BJ)": -0.58, "rev-vdW-DF2": -0.41, "RPBE": 0.21, "ωB97M-V": -0.5}], "agreement": {"margin": 0.03, "all methods but RPBE": {"on_each_member's_sign": {"agree": 3, "disagree": 0}, "on_each_pair's_order": {"agree": 2, "disagree": 0, "too_close_to_tell": 1}}, "all methods": {"on_each_member's_sign": {"agree": 0, "disagree": 3}, "on_each_pair's_order": {"agree": 0, "disagree": 0, "too_close_to_tell": 3}}, "HSE06-D3(BJ) against r²SCAN+rVV10": {"on_each_member's_sign": {"agree": 3, "disagree": 0}, "on_each_pair's_order": {"agree": 2, "disagree": 0, "too_close_to_tell": 1}, "mean_difference": -0.107, "mean_absolute_difference_as_percent_of_the_mean_size": 24.2, "mean_absolute_difference_in_changes_between_members_as_percent_of_their_mean_size": 33.3}, "rev-vdW-DF2 against r²SCAN+rVV10": {"on_each_member's_sign": {"agree": 3, "disagree": 0}, "on_each_pair's_order": {"agree": 2, "disagree": 0, "too_close_to_tell": 1}, "mean_difference": 0.06, "mean_absolute_difference_as_percent_of_the_mean_size": 13.6, "mean_absolute_difference_in_changes_between_members_as_percent_of_their_mean_size": 33.3}, "ωB97M-V against r²SCAN+rVV10": {"on_each_member's_sign": {"agree": 3, "disagree": 0}, "on_each_pair's_order": {"agree": 2, "disagree": 0, "too_close_to_tell": 1}, "mean_difference": -0.03, "mean_absolute_difference_as_percent_of_the_mean_size": 6.8, "mean_absolute_difference_in_changes_between_members_as_percent_of_their_mean_size": 33.3}, "RPBE against r²SCAN+rVV10": {"on_each_member's_sign": {"agree": 0, "disagree": 3}, "on_each_pair's_order": {"agree": 0, "disagree": 0, "too_close_to_tell": 3}, "mean_difference": 0.657, "mean_absolute_difference_as_percent_of_the_mean_size": 149.2, "mean_absolute_difference_in_changes_between_members_as_percent_of_their_mean_size": 133.3}}}, {"quantity": "the reaction energy, in eV", "methods_and_checks": ["A model of a step in thermal atomic layer etching. Materials and reagents are varied systematically, so this pair needn't be a known or workable etch. A star marks what is bound to the surface. Each gas is the one written molecule, though some would condense or form dimers, as those of Al and Ga do strongly. Plane-wave PAW DFT on slabs in the DFT code, with no zero-point terms. A learned potential proposed the structures, r²SCAN+rVV10 converged them, and any other method is a single point on those. This sort missed our check against the temperatures at which chlorosilanes begin to exchange Cl for F on fluoride powders, which tests only an order. Over 14 cases, the path's highest point over the free reagent in r²SCAN+rVV10 put 16 of 22 like pairs (73%) in the measured order, where the mark was 75% and chance gives 50%. No other reagent or sort of surface was tested. Si(CH₃)₄, which doesn't react, lay above SiCl₄ on 5 of the 5 fluorides that have both values, where the mark was 5 of 6. No single step's measured barrier was found. RPBE has no dispersion term, so can put a state that dispersion binds, as it does a large adsorbed molecule, far too high. The methods' agreement is therefore also counted without it. A search with twice the effort and another seed led DFT to a highest saddle or a product over 0.1 eV lower in 8 of 28 repeated cases (by up to 1.19 eV), and to another sort of outcome in 3. On bare oxides alone, it found a lower one in 4 of 7. "], "members": [{"member": "0", "note": "F* + AlCl(CH₃)₂ → CH₃* + AlFCl(CH₃). The surface after is in the lowest form that was found with the ligand on that atom, and not the path's own. Its own record lists a doubt.", "r²SCAN+rVV10": 1.01, "rev-vdW-DF2": 0.93, "RPBE": 1.14, "HSE06-D3(BJ)": 0.92, "ωB97M-V": 0.96}, {"member": "1", "note": "F* + AlCl(CH₃)₂ → CH₃* + AlFCl(CH₃). The forms with several ligands are from one search alone. The surface after is in the lowest form that was found with the ligand on that atom, and not the path's own. Its own record lists a doubt.", "r²SCAN+rVV10": 1.28, "rev-vdW-DF2": 1.2, "RPBE": 1.45, "HSE06-D3(BJ)": 1.18, "ωB97M-V": 1.23}, {"member": "2", "note": "F* + AlCl(CH₃)₂ → CH₃* + AlFCl(CH₃). The surface after is in the lowest form that was found with the ligand on that atom, and not the path's own. Its own record lists a doubt.", "r²SCAN+rVV10": 1.59, "HSE06-D3(BJ)": 1.45, "ωB97M-V": 1.53}]}]}